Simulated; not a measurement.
{"formula": "MoRh2Zn", "space_group": "P4/mmm", "property": "optical response and colour of a metal", "method": {"name": "r²SCAN", "program": "dft", "known_error": "In our tests on 21 metals, its reflectance near 633 nm missed the measured one by 4 percentage points in the median, but by 19 to 28 in copper, TiN and AuAl₂, and in an earlier test by 38 in VN."}, "notes": ["The spectrum is that of independent particles, without local fields or spin–orbit coupling. The free electrons' damping isn't calculated, but taken as 0.1 eV. The transitions between bands are smeared by 0.1 eV, and their lifetimes, which would smooth peaks and dips, are left out.", "A reflectance is a flat surface's at normal incidence, and the colour is that of its mirror reflection in daylight. They and ε are means over polarisations. The film is free-standing and has that mean ε, and the sunlight is AM1.5G. The sphere is far smaller than the wavelength, and a value for a range is a mean over photon energy. The dip is the lowest clear local minimum from 390 to 750 nm, and its place is only rough.", "The lowest plasmon is taken as the first energy at which ε₁ rises through zero with an ε₂ under 2, or under 5 if that zero is sharp. The strongest peak of energy loss can lie far higher. Over 8 eV ε₁ often grazes zero, so the plasmon can be many eV wide, and another zero could have counted. Its energy hasn't been tested against measurement."], "structure": {"cell": {"a": 2.808, "c": 7.069}, "sites": [["Mo", "1a", 0, 0, 0], ["Rh", "2h", 0.5, 0.5, 0.2568], ["Zn", "1b", 0, 0, 0.5]], "relaxed_in": "r²SCAN", "starting_structure": "a calculated one from the Alexandria database"}, "values": {"unscreened_plasma_energy_of_free_electrons_eV": 6.53, "least_unscreened_plasma_energy_over_polarisations_eV": 6.35, "polarisation_of_plasmon_and_onset": "none, as they are those of the mean ε", "lowest_plasmon_eV": 12.33, "interband_onset_eV": null, "reflectance_percent": {"450 nm": 61, "550 nm": 63, "633 nm": 59, "650 nm": 61}, "permittivity_at_633_nm": {"ε1": 0.98, "ε2": 28}, "dip_in_reflectance": {"wavelength_nm": 620, "reflectance_percent": 59}, "interband_ε2": {"0.5 eV": 42, "0.75 eV": 37, "1 eV": 31, "1.25 eV": 36, "1.5 eV": 37, "2 eV": 28, "3 eV": 20, "5 eV": 8.1}, "colour_CIELAB": {"L*": 83, "a*": -4, "b*": 1, "C*": 4}, "sunlight_absorbed_by_an_opaque_piece_percent": 34, "daylight_through_a_10_nm_film_percent": 12, "width_of_hyperbolic_range_eV": 0.0, "absorption_of_a_small_sphere_in_water_um2_per_um3": {"400 to 700 nm": 10, "700 to 1350 nm": 3.9}, "mean_interband_ε2_from_800_to_2500_nm": 36}, "ground_state": {"method": "r²SCAN", "program": "dft", "energy_above_hull_meV_per_atom": 0, "magnetic_order": "none"}, "notes_on_the_results": {"notes": ["The free electrons' plasma energy is 6.53 eV (6.6 across c and 6.4 along c). The mean ε₁ first rises through zero at 1.93 eV, but with an ε₂ of 28 that is too damped to count as a plasmon. The lowest zero that is sharp, or has little loss, is the plasmon at 12.33 eV.", "The mean ε₂ of the transitions between bands is already over 1 at 0.3 eV, the lowest energy that is looked at, so no onset is given. A clear window, in which it stays under 1 just above the plasmon, is looked for only where the plasmon lies under 5 eV.", "At 633 nm, by axis, ε is 5.1 + 30i across c and −7.2 + 24i along c. Depending on the polarisation, it reflects 58% across c and 63% along c, a contrast of 5 points.", "The absorption of a small sphere of it in water has no strong, clear peak between 0.5 and 5 eV, but rises to 59 μm² per μm³ by 5 eV. The sphere's plasmon needs ε₁ near −3.5 and a small ε₂.", "From 1.26 eV to 2.23 eV, ε₁ is negative for one polarisation and positive for another, and that is the widest of several such stretches. But to count as hyperbolic it has to be larger in size than ε₂ in both, and no such range is 0.05 eV wide. Within that stretch it comes nearest at 2.01 eV, where ε is 6.2 + 32i across c and −4.8 + 24i along c."]}, "run_times": {"this_property": ["r²SCAN single point with independent-particle optics (4 atoms, 1,014 k-points, 33 empty bands, k·p interpolation between the k-points): 7.4 min on 4 vCPUs (AMD EPYC)."]}}